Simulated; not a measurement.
{"material": "amorphous SiO₂/largely crystalline HfO₂ with an oxide layer of Ra", "family": "dipole layers between amorphous silica and largely crystalline hafnia", "design": {"dopant": "Ra", "codopant": null, "share": 50}, "added_cations_1e14_per_cm2": {"Ra": 7.26}, "method": "Learned potentials made this structure. NEP89 quenched the two films, and PET-MAD relaxed them, and then, with every mass set to 25 u, melted the middle of the stack at 5000 K, held it at 3200 K for 4.5 ps, cooled it to 1400 K in 9 ps and then to 100 K, and relaxed it. r²SCAN at 500 eV (PAW, Γ point, dipole correction) then relaxed it for up to 12 steps, towards 0.12 eV/Å. Atoms tagged 0 stayed where the potentials put them, and those tagged 2 moved as one body. The undoped stacks' and crystalline oxides' values were calculated beforehand in the DFT code, with the same PAW files. A threshold shift is the vacuum step of a blank, which is the same stack with a layer of HfO₂, less this stack's.", "check_against_measurements": "This method missed its check: for six elements, differences between mean shifts were 0.32 V off, where 0.25 was allowed and predicting no change gives 0.44. That supports a large change's direction, and not its size. The other quantities are unchecked. No measured shift was compared for Ra.", "limits": "There is no silicon channel, gate metal or fixed charge, and the layer was put at the interface by hand. The potentials have no explicit long-range electrostatics. PET-MAD's energies favour large dipoles more than r²SCAN's do, so it probably exaggerates differences between layers. The slab's free faces can set its gap. The melt's height is fixed by an assumed volume for each oxide, which the added thickness mostly repeats.", "note": "This is one small glass. Its step scatters from glass to glass by 0.6 to 1.2 V, depending on the layer, so only the mean of many is a prediction. A state's shares are as the DFT code divides it among the atoms, and another division would give other shares.", "zero_of_the_shifts": "The blank only adds HfO₂ to HfO₂, which should shift nothing, yet its vacuum step lies 0.26 ± 0.05 V from that of the stack with no layer, for an unknown cause. So the zero of these shifts is unsure by about that much, and those from the blank were mostly more negative than the measured ones.", "threshold_shift_of_all_cells_V": {"mean": -1.057, "standard_error": 0.083, "cells": 127, "mean_from_the_stack_with_no_layer": -0.793}, "r2SCAN": {"vacuum_step_hafnia_less_silica_eV": -0.395, "slab_gap_eV": 4.216, "highest_filled_state_shares": {"Si": 0.0, "O": 0.94, "Hf": 0.03, "Ra": 0.03}, "lowest_empty_state_shares": {"Si": 0.02, "O": 0.56, "Hf": 0.34, "Ra": 0.09}, "threshold_shift_V": -1.145, "largest_force_left_eV_per_angstrom": 0.119, "dopants": {"Ra": {"effective_coordination_number": 6.25, "oxygen_bond_angstrom": 2.827, "share_of_its_oxygens_on_Si": 0.33, "share_of_its_oxygens_on_Hf": 0.78}}, "Si_O_Si_bridges": 42, "oxygens_on_one_Si": 12, "O_O_bonds": 0}, "structure_from_the_learned_potentials": {"cell_angstrom": [10.5, 10.5, 31.0], "elements": "Si O Si O O O O Si Si Si O Si Si O O O O O Si O O O Si Si O O Si O O Si Si O Si O O O O O Si O O Si O O O O O Si Si O O O O Si Si O O O O O O Si Si O O O O Si O Si O O O Hf Hf O Hf Hf O Hf Hf O O O O O O O O O Hf Hf Hf O O O O O O O Hf Hf Hf Hf O O O O Hf O O O Hf O O Hf O O O O O Hf O O O O O Hf O O O O Hf O Hf Hf Hf Hf O O O O O Hf O Ra Ra Ra Ra O O Ra O O Ra Ra Ra O O O", "tags": "1111100100001101100111010101011000010011100001010010110000011100101110112221112112112111112221111212111212121111121222121121221211121111121112211111111111111111", "positions_angstrom": [[6.363, 6.911, 9.985], [1.537, 3.586, 12.154], [1.769, 4.618, 10.936], [3.414, 1.562, 12.388], [7.199, 0.425, 10.147], [4.228, 0.771, 6.396], [3.615, 0.023, 8.751], [10.118, 6.415, 10.5], [8.544, 1.323, 6.512], [1.654, 8.799, 7.017], [7.317, 7.693, 6.494], [6.32, 3.353, 6.549], [7.68, 4.64, 11.479], [7.293, 3.42, 10.458], [10.498, 6.438, 8.938], [6.609, 5.926, 11.262], [9.06, 5.266, 10.874], [3.289, 8.769, 6.848], [4.272, 9.977, 7.366], [6.719, 8.373, 10.529], [9.554, 7.475, 14.615], [1.608, 6.929, 14.646], [1.027, 1.058, 6.228], [5.964, 3.049, 9.589], [3.034, 5.487, 8.414], [5.053, 2.021, 10.431], [7.544, 6.204, 7.136], [8.102, 9.614, 12.278], [8.376, 9.32, 8.377], [4.938, 1.363, 11.932], [9.379, 4.721, 17.018], [3.107, 3.1, 7.523], [0.102, 6.146, 7.358], [7.594, 2.522, 5.964], [7.888, 10.376, 6.097], [10.373, 4.984, 13.855], [9.104, 5.886, 6.829], [1.35, 9.315, 8.558], [0.812, 3.673, 13.687], [9.69, 10.399, 10.382], [0.986, 5.982, 11.246], [2.081, 4.222, 8.058], [1.308, 1.248, 7.833], [0.946, 4.78, 7.05], [2.177, 1.953, 5.45], [9.672, 4.526, 18.661], [8.712, 1.345, 8.157], [6.809, 9.804, 11.244], [7.343, 9.203, 7.097], [6.665, 4.953, 6.556], [5.838, 2.131, 12.99], [1.139, 9.95, 5.97], [5.439, 10.266, 11.931], [4.073, 5.542, 9.61], [8.544, 0.18, 9.281], [5.803, 9.532, 7.488], [6.145, 2.661, 8.027], [0.892, 7.412, 6.708], [7.179, 6.339, 8.715], [7.59, 4.378, 13.032], [1.453, 3.86, 9.542], [9.643, 9.364, 11.646], [2.012, 0.276, 8.945], [4.918, 3.121, 5.712], [3.325, 5.117, 11.005], [10.025, 1.533, 5.868], [1.711, 0.721, 10.454], [0.127, 6.302, 14.807], [5.204, 4.458, 9.433], [3.613, 2.255, 6.223], [4.77, 6.984, 9.689], [10.488, 5.717, 16.376], [2.25, 9.482, 23.701], [9.256, 7.81, 24.832], [0.517, 5.374, 23.223], [7.509, 3.468, 22.269], [9.262, 2.535, 22.676], [9.142, 2.16, 18.328], [9.265, 4.384, 23.729], [4.104, 4.014, 20.068], [5.964, 1.75, 18.342], [7.507, 6.565, 24.96], [4.371, 3.429, 18.112], [6.529, 0.245, 19.644], [5.754, 1.418, 24.406], [2.963, 8.075, 19.574], [7.567, 1.003, 22.388], [5.748, 5.414, 19.049], [8.643, 6.989, 19.142], [4.58, 0.531, 17.505], [3.997, 0.082, 24.239], [7.498, 0.082, 24.25], [5.753, 7.818, 24.825], [0.299, 5.731, 21.153], [4.037, 3.545, 22.216], [3.481, 8.818, 15.431], [6.779, 9.406, 15.334], [4.008, 9.004, 25.542], [7.717, 1.066, 17.403], [9.257, 1.414, 24.422], [0.75, 3.815, 20.004], [1.581, 9.053, 14.794], [5.129, 9.458, 16.374], [4.017, 5.377, 23.222], [7.748, 5.864, 21.252], [2.256, 1.418, 24.404], [9.237, 2.312, 20.508], [2.245, 6.911, 23.025], [7.698, 5.231, 19.393], [2.156, 5.169, 19.417], [9.44, 3.205, 16.479], [2.031, 0.379, 14.217], [2.314, 2.453, 22.694], [5.767, 4.391, 23.719], [9.564, 0.183, 19.074], [0.496, 0.08, 24.249], [5.747, 6.91, 23.019], [4.006, 6.563, 24.962], [0.69, 2.399, 18.535], [0.502, 9.0, 25.55], [3.904, 5.83, 21.205], [8.207, 0.298, 20.571], [7.496, 9.003, 25.55], [0.844, 9.375, 16.497], [2.266, 4.388, 23.72], [0.507, 6.559, 24.969], [5.5, 2.603, 20.391], [7.522, 5.374, 23.221], [0.537, 3.494, 22.103], [5.045, 5.595, 15.669], [7.866, 5.37, 16.966], [5.755, 9.483, 23.69], [5.886, 4.517, 17.028], [3.938, 1.028, 22.416], [1.489, 1.07, 12.425], [9.326, 7.405, 21.012], [5.756, 2.499, 22.593], [2.252, 7.814, 24.83], [2.438, 2.755, 20.478], [0.584, 8.271, 20.819], [0.563, 1.008, 22.403], [9.259, 6.907, 23.024], [9.25, 9.478, 23.704], [2.107, 6.841, 20.785], [7.385, 3.319, 18.605], [1.632, 10.47, 19.99], [7.856, 1.803, 14.512], [5.485, 8.273, 20.448], [2.998, 6.703, 17.133], [8.121, 8.95, 21.132], [9.654, 7.832, 11.126], [7.088, 7.151, 13.985], [6.01, 2.785, 16.212], [2.032, 3.722, 14.722], [8.812, 8.878, 17.2], [2.374, 1.932, 16.543], [4.378, 4.231, 13.505], [5.384, 8.081, 17.636], [0.08, 2.232, 13.505], [0.32, 9.756, 12.675]]}, "structure_after_r2SCAN": {"cell_angstrom": [10.5, 10.5, 31.0], "elements": "Si O Si O O O O Si Si Si O Si Si O O O O O Si O O O Si Si O O Si O O Si Si O Si O O O O O Si O O Si O O O O O Si Si O O O O Si Si O O O O O O Si Si O O O O Si O Si O O O Hf Hf O Hf Hf O Hf Hf O O O O O O O O O Hf Hf Hf O O O O O O O Hf Hf Hf Hf O O O O Hf O O O Hf O O Hf O O O O O Hf O O O O O Hf O O O O Hf O Hf Hf Hf Hf O O O O O Hf O Ra Ra Ra Ra O O Ra O O Ra Ra Ra O O O", "tags": "1111100100001101100111010101011000010011100001010010110000011100101110112221112112112111112221111212111212121111121222121121221211121111121112211111111111111111", "positions_angstrom": [[6.35, 6.902, 9.978], [1.538, 3.539, 12.164], [1.788, 4.572, 10.961], [3.51, 1.674, 12.335], [7.198, 0.42, 10.128], [4.228, 0.771, 6.396], [3.615, 0.023, 8.751], [10.14, 6.417, 10.512], [8.544, 1.323, 6.512], [1.654, 8.799, 7.017], [7.317, 7.693, 6.494], [6.32, 3.353, 6.549], [7.68, 4.664, 11.472], [7.322, 3.466, 10.408], [10.498, 6.438, 8.938], [6.585, 5.929, 11.255], [9.06, 5.293, 10.879], [3.289, 8.769, 6.848], [4.272, 9.977, 7.366], [6.754, 8.365, 10.453], [9.314, 7.173, 14.706], [1.428, 6.913, 14.64], [1.027, 1.058, 6.228], [5.981, 3.07, 9.583], [3.034, 5.487, 8.414], [5.091, 2.02, 10.391], [7.544, 6.204, 7.136], [8.068, 9.595, 12.25], [8.376, 9.32, 8.377], [5.003, 1.302, 11.874], [9.527, 4.463, 17.039], [3.107, 3.1, 7.523], [0.102, 6.146, 7.358], [7.594, 2.522, 5.964], [7.888, 10.376, 6.097], [10.419, 4.807, 13.888], [9.104, 5.886, 6.829], [1.35, 9.315, 8.558], [0.988, 3.596, 13.761], [9.69, 10.408, 10.377], [1.006, 5.95, 11.232], [2.081, 4.222, 8.058], [1.308, 1.248, 7.833], [0.946, 4.78, 7.05], [2.177, 1.953, 5.45], [9.867, 4.268, 18.661], [8.712, 1.345, 8.157], [6.788, 9.778, 11.201], [7.343, 9.203, 7.097], [6.665, 4.953, 6.556], [6.036, 1.908, 12.902], [1.139, 9.95, 5.97], [5.342, 10.173, 11.764], [4.066, 5.528, 9.624], [8.544, 0.18, 9.281], [5.803, 9.532, 7.488], [6.145, 2.661, 8.027], [0.892, 7.412, 6.708], [7.179, 6.339, 8.715], [7.539, 4.387, 13.012], [1.47, 3.842, 9.54], [9.624, 9.373, 11.648], [2.012, 0.276, 8.945], [4.918, 3.121, 5.712], [3.349, 5.063, 11.018], [10.025, 1.533, 5.868], [1.732, 0.701, 10.453], [0.019, 6.149, 14.827], [5.212, 4.471, 9.391], [3.613, 2.255, 6.223], [4.752, 6.978, 9.703], [10.565, 5.538, 16.392], [2.447, 9.22, 23.689], [9.453, 7.549, 24.819], [0.714, 5.112, 23.211], [7.699, 3.206, 22.248], [9.456, 2.27, 22.659], [9.319, 1.845, 18.287], [9.463, 4.123, 23.716], [4.238, 3.762, 20.045], [6.114, 1.517, 18.318], [7.704, 6.304, 24.947], [4.504, 3.244, 18.093], [6.71, 0.0, 19.608], [5.952, 1.157, 24.394], [3.109, 7.731, 19.462], [7.766, 0.752, 22.381], [5.945, 5.166, 19.066], [8.817, 6.73, 19.148], [4.634, 0.376, 17.539], [4.194, -0.179, 24.226], [7.696, -0.179, 24.238], [5.951, 7.557, 24.813], [0.468, 5.449, 21.148], [4.23, 3.283, 22.216], [3.295, 8.62, 15.775], [6.549, 9.388, 15.202], [4.206, 8.743, 25.529], [7.843, 0.821, 17.338], [9.454, 1.153, 24.409], [0.892, 3.471, 20.009], [1.579, 8.974, 14.781], [5.078, 9.258, 16.454], [4.214, 5.116, 23.209], [7.932, 5.614, 21.252], [2.453, 1.157, 24.391], [9.488, 2.084, 20.494], [2.442, 6.65, 23.012], [7.889, 4.944, 19.403], [2.307, 4.865, 19.409], [9.62, 2.96, 16.474], [2.444, 0.029, 13.948], [2.51, 2.178, 22.674], [5.964, 4.129, 23.706], [9.672, -0.094, 19.06], [0.693, -0.181, 24.236], [5.944, 6.649, 23.007], [4.204, 6.302, 24.95], [0.876, 2.107, 18.501], [0.699, 8.739, 25.538], [4.076, 5.57, 21.195], [8.363, 0.006, 20.559], [7.693, 8.742, 25.538], [0.584, 9.744, 16.17], [2.463, 4.127, 23.708], [0.704, 6.298, 24.956], [5.632, 2.337, 20.362], [7.719, 5.113, 23.209], [0.734, 3.226, 22.135], [5.185, 5.422, 15.687], [8.007, 5.085, 17.039], [5.953, 9.222, 23.677], [6.02, 4.328, 17.035], [4.142, 0.77, 22.417], [1.635, 0.985, 12.451], [9.517, 7.152, 20.992], [5.943, 2.228, 22.573], [2.45, 7.552, 24.818], [2.607, 2.464, 20.498], [0.784, 8.005, 20.831], [0.761, 0.732, 22.395], [9.457, 6.646, 23.011], [9.447, 9.216, 23.692], [2.276, 6.559, 20.723], [7.594, 3.003, 18.676], [1.836, 10.216, 19.86], [7.976, 1.452, 14.6], [5.733, 7.821, 20.343], [2.941, 6.235, 17.009], [8.285, 8.678, 21.15], [9.7, 7.849, 11.109], [6.914, 7.059, 13.976], [6.155, 2.609, 16.21], [2.233, 3.764, 14.744], [8.659, 8.624, 17.151], [2.436, 1.672, 16.39], [4.668, 4.04, 13.482], [5.76, 7.947, 17.617], [0.399, 2.078, 13.718], [0.271, 9.757, 12.703]]}, "run_times": ["melt and quench of 2 cells with the learned potential PET-MAD, 64 runs (160 atoms): 1,939 to 7,159 s each on 4 vCPUs (AMD EPYC, Intel Xeon).", "r²SCAN relaxation, 127 runs (160 atoms): 325 to 2,593 s each on 16 vCPUs (AMD EPYC, Intel Xeon).", "HSE06 single point, 4 runs (160 atoms): 514 to 801 s each on 16 vCPUs (AMD EPYC, Intel Xeon)."]}